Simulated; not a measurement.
{"formula": "C14H10CuO4", "space_group": "P2_1/c", "property": "relaxed structure and formation energy", "method": {"name": "r²SCAN+rVV10", "program": "dft", "known_error": "On molecular and organic crystals with hydrogen in our tests, none with a Hubbard U, it put 14 formation energies 0.1 eV per atom below their measured enthalpies, and made volumes 5% too small, on average. Its competing phases and elements may have used any of our builds. Put on one zero, their energies agreed within 0.13 meV per atom in nine of ten, but about one magnetic run in fifty ended in another state."}, "notes": ["The hull is built from a list of measured and predicted phases of these elements, in the same method. Most of those were relaxed by a learned potential and then loosely by DFT, which in a few left the potential's cell as it was.", "In our tests the cohesive energies of 22 transition metals missed by 0.4 eV per atom on average, and a compound carries its elements' errors in proportion.", "The formation energy leaves out zero-point energy, which matters with so much hydrogen.", "The cohesive energy is relative to free atoms, and not to free molecules.", "An organic compound can lie far above the hull and still keep, since its bonds change only over high barriers.", "The groups are judged by their atoms' distances, and leave out bonds to metals.", "A label such as H1 counts that element's sites, in the structure's order.", "The formation energy is relative to fcc Cu, H₂ molecules, graphite and O₂ molecules.", "Our list of phases has no other structure of this formula, so none was compared.", "r²SCAN binds monovalent Cu in oxides too weakly against divalent Cu and the metal, by about 0.1 eV for each Cu atom in our test against measurement. So it makes Cu₂O unstable against CuO and Cu, though the real one is stable.", "Without a U, the gap in r²SCAN+rVV10 of a compound with moments on an open d shell can be several times too narrow.", "r²SCAN+rVV10 can choose the wrong magnetic order, or give one to a crystal that really has none."], "caution": "Some of these results are doubtful; see the notes after them.", "structure": {"cell": {"a": 3.635, "b": 13.387, "c": 11.563, "beta": 91.68}, "sites": [["Cu", "2a", 0, 0, 0], ["H", "4e", 0.0052, 0.209, 0.6664], ["H", "4e", 0.2313, 0.1618, 0.8488], ["H", "4e", 0.2972, 0.5738, 0.0211], ["H", "4e", 0.4054, 0.0396, 0.6714], ["H", "4e", 0.4594, 0.7434, 0.0109], ["C", "4e", 0.1405, 0.1399, 0.1623], ["C", "4e", 0.1422, 0.2331, 0.2176], ["C", "4e", 0.2752, 0.2393, 0.8263], ["C", "4e", 0.3084, 0.0478, 0.2072], ["C", "4e", 0.4481, 0.6037, 0.0959], ["C", "4e", 0.4559, 0.2037, 0.411], ["C", "4e", 0.5101, 0.5358, 0.1851], ["O", "4e", 0.0215, 0.6316, 0.4381], ["O", "4e", 0.2814, 0.5282, 0.6384]], "relaxed_in": "r²SCAN+rVV10", "before_relaxation": {"source": "a measured one from the Crystallography Open Database", "space_group": "P2_1/c", "cell": {"a": 3.772, "b": 13.655, "c": 11.517, "beta": 92.73}, "sites": [["Cu", "2a", 0, 0, 0], ["H", "4e", 0.0667, 0.2193, 0.6694], ["H", "4e", 0.2861, 0.1769, 0.8392], ["H", "4e", 0.3027, 0.58, 0.0348], ["H", "4e", 0.4118, 0.025, 0.6726], ["H", "4e", 0.4361, 0.7354, 0.0271], ["C", "4e", 0.1597, 0.1382, 0.1595], ["C", "4e", 0.1713, 0.2301, 0.213], ["C", "4e", 0.3144, 0.2427, 0.8207], ["C", "4e", 0.322, 0.0487, 0.2049], ["C", "4e", 0.4257, 0.6048, 0.1002], ["C", "4e", 0.4918, 0.2027, 0.405], ["C", "4e", 0.4978, 0.5377, 0.1878], ["O", "4e", 0.0063, 0.6298, 0.4401], ["O", "4e", 0.2892, 0.5261, 0.6369]]}}, "values": {"formation_energy_eV_per_atom": -0.187, "energy_above_hull_meV_per_atom": 277, "cohesive_energy_eV_per_atom": 5.25, "band_gap_eV": 1.71, "gap_is_direct": true, "least_direct_gap_eV": 1.71, "density_g_per_cm3": 1.81, "volume_Å3_per_atom": 9.7, "magnetic_order": "ferromagnetic", "kind_of_order_is_decided_in_this_method": false, "net_moment_μB_per_formula_unit": 1.0, "covalent_groups_of_non_metals_per_formula_unit": {"C7H5O2": 2}, "dimensions_of_bonding": 0, "is_polar": false, "nearest_neighbours_Å": {"H–C": 1.08, "C–O": 1.29, "Cu–O": 1.9}, "neighbours": {"Cu": "4 O (2 at 1.90 and 2 at 1.91 Å) [CuO₄ square, angles 84 to 96°]", "H1, H2, H3, H4 and H5": "1 C at 1.08 to 1.09 Å", "C1 and C4": "1 O at 1.29 Å and 2 C at 1.40 to 1.46 Å", "C2, C3, C5, C6 and C7": "1 H at 1.08 to 1.09 Å and 2 C at 1.38 to 1.40 Å (C–C–C 127 to 130°)", "O1 and O2": "1 C at 1.29 Å and 1 Cu at 1.90 to 1.91 Å (C–O–Cu 113°)"}, "shortest_distances_of_other_pairs_Å": {"Cu–Cu": 3.63}, "lowest_mixture_of_other_formulas": [{"formula": "C", "share_of_atoms": 0.466}, {"formula": "H2O", "space_group": "R-3", "share_of_atoms": 0.414, "formation_energy_eV_per_atom": -1.067, "structure_is_from": "the Materials Project"}, {"formula": "CH4", "space_group": "I-43m", "share_of_atoms": 0.086, "formation_energy_eV_per_atom": -0.258, "structure_is_from": "the Materials Project"}, {"formula": "Cu", "share_of_atoms": 0.035}], "energy_above_that_mixture_meV_per_atom": 277}, "measured": ["Measured at 296 K: a = 3.772 Å, b = 13.655 Å, c = 11.517 Å and β = 92.73° (Mo et al., Metallomics, 2019; COD 1552443). The relaxed volume is 5.1% smaller. In the measured cell, the relaxed fractional coordinates put every atom but H within 0.18 Å of its measured place, and every H within 0.32 Å. A measured place of H is often rough, above all where it was found with X-rays, which hardly see H and put it too near the atom that it is bonded to."], "notes_on_the_results": {"notes": ["DFT reaches this structure both by itself and after a learned potential has taken the relaxation's first steps. No distortion of lower symmetry was looked for, except any that an order of spins or orbitals brings, so the crystal may be unstable against one.", "Another state ties with parallel spins, which are shown by convention.", "The lowest orders that were compared lie within 1 meV per magnetic atom of each other, so in this method the crystal would order only below about 10 K, if at all, unless other pairs of spins couple more strongly.", "Its volume ends 5% smaller than in the measured structure from which it began. The calculation leaves out thermal and zero-point expansion.", "The strongest bonds, judged by their lengths, form separate CuH₁₀C₁₄O₄ groups, and the shortest contact between those is H–O at 2.44 Å. Between atoms other than H it is Cu–O at 3.13 Å.", "The magnetic order is undecided, since the lowest states are too close to rank with confidence.", "The band gap is direct, at Γ. Both edges of the gap belong to the minority spin. The conduction bands are as low at a point near k = (0.31, 0, −0.39), to within 0.01 eV. Here k is in the reciprocal axes of the conventional cell."]}, "run_times": {"relaxation_and_ground_state": ["The learned potential PET-MAD, first guess at the structure, which DFT may not use (58 atoms): 28 s on 4 vCPUs (AMD EPYC).", "r²SCAN+rVV10 single point, 10 runs: from 6 s (58 atoms, 12 k-points, light settings) to 18 s (116 atoms, 6 k-points, spin-polarised, light settings) on 16 vCPUs, summing to 2.1 min.", "r²SCAN+rVV10 relaxation, 6 runs (spin-polarised): from 14 s (58 atoms, 16 k-points, 2 steps) to 72 s (116 atoms, 40 k-points, 2 steps) on 16 vCPUs, summing to 4.1 min.", "r²SCAN+rVV10 single point with band energies, 2 runs (58 atoms, 80 k-points, spin-polarised): 40 s (bands at 21 k-points) and 79 s (bands at 87 k-points) on 16 vCPUs (AMD EPYC).", "Together these used 2.2 vCPU-hours."]}}